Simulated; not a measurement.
{"formula": "Ce3MnBi5", "space_group": "P6_3/mcm", "property": "electric field gradients and quadrupole couplings", "method": {"name": "r²SCAN+rVV10", "program": "dft", "known_error": "In our tests on 74 crystals, none a known magnet or with a U, 83 quadrupole couplings lay typically 10% from the measured ones, but small ones can be far off, and in four salts with nearly degenerate d orbitals Fe's Mössbauer splittings were mostly 1.6 to 3 times too large."}, "notes": ["The gradients are for atoms at rest. Vzz is the tensor's principal value of largest size. A coupling is the size of eQVzz/h, for the isotope's tabulated quadrupole moment Q (Stone, IAEA, INDC(NDS)-0833, 2021, and for Bi arXiv:2503.19488). A site's number counts its element's sites in the structure's order. The gradients are calculated with harder PAW data than usual, which can change the gradients at elements other than Bi by about a tenth.", "Spin–orbit coupling is left out, which can move the gradients at and beside Ce and Bi. In our tests it moved some heavy elements' by next to nothing, and Bi's in Bi₂Se₃ by over half.", "The gradients are those of the magnetic state, whose order, uneven filling of the orbitals or slight distortion can give a site a gradient or an asymmetry that the structure's symmetry forbids. Where it makes a site's atoms differ, the largest is given. An NQR line leaves out the hyperfine field of that order, which would split it.", "The remaining notes are on the crystal's structure and ground state.", "r²SCAN leaves the 4f electron of trivalent Ce at the Fermi level, which can make an insulator a metal. A partly filled 4f shell has several states in r²SCAN, and a calculation can end in one that is up to 0.1 eV per atom above the lowest.", "r²SCAN+rVV10 can give a metal moments that are too large, or that the real one lacks, and can choose the wrong order."], "caution": "Some of these results are doubtful; see the notes after them.", "values": {"sites": {"Ce": {"Vzz_1e21_V_per_m2": null}, "Mn": {"Vzz_1e21_V_per_m2": 0.42, "asymmetry": 0.0, "isotope": "55Mn", "quadrupole_coupling_size_MHz": 3.35, "highest_NQR_line_MHz": 1.0}, "Bi1": {"Vzz_1e21_V_per_m2": 69.2, "asymmetry": 0.0, "Vzz_axis": "along c (towards a neighbouring Bi)", "isotope": "209Bi", "quadrupole_coupling_size_MHz": 706, "highest_NQR_line_MHz": 118}, "Bi2": {"Vzz_1e21_V_per_m2": -27.9, "asymmetry": 0.39, "Vzz_axis": "at right angles to c (towards a neighbouring Ce)", "isotope": "209Bi", "quadrupole_coupling_size_MHz": 285, "highest_NQR_line_MHz": 46.9}}}, "structure": {"cell": {"a": 9.625, "c": 6.433}, "sites": [["Ce", "6g", 0.3799, 0, 0.25], ["Mn", "2b", 0, 0, 0], ["Bi", "4d", "1/3", "2/3", 0], ["Bi", "6g", 0.7431, 0, 0.25]], "relaxed_in": "r²SCAN+rVV10", "starting_structure": "a measured one from the Crystallography Open Database"}, "ground_state": {"method": "r²SCAN+rVV10", "program": "dft", "energy_above_hull_meV_per_atom": 25, "magnetic_order": "ferromagnetic"}, "notes_on_the_results": {"notes": ["In 10²¹ V/m², Vzz comes out as +1.63 (asymmetry 0.99) at Ce. That isn't given as a value, since the f shell may be partly filled, and this calculation can't be relied on for which of its orbitals are filled.", "By Löwdin's projections, Bi1's p orbital along the axis of Vzz holds 0.96 electrons, and the two across it 1.26 each on average; Bi2's p orbital along the axis of Vzz holds 1.23 electrons, and the two across it 1.22 each on average. These counts move charge from anions to cations, so they compare only between sites with like neighbours, and to about 0.03 electron. In our tests such counts followed large changes of a gradient, but not always those of about 10%.", "At Mn, a coarser mesh of k-points may change the gradient by up to a quarter, or by 0.04 × 10²¹ V/m² where it is small.", "Where the asymmetry is near 1, Vzz's sign and axis say little."]}, "run_times": {"this_property": ["r²SCAN+rVV10 single point with electric field gradients, 2 runs (18 atoms, spin-polarised, 800 eV cutoff): 7.7 min (200 k-points) and 13 min (490 k-points) on 16 vCPUs (AMD EPYC).", "r²SCAN+rVV10 single point (18 atoms, 200 k-points, spin-polarised): 2.4 min on 16 vCPUs (AMD EPYC).", "Together these used 6.2 vCPU-hours."]}}